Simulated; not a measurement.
{"formula": "Ag2CuTaTe4", "space_group": "P-42m", "property": "Seebeck coefficient against doping and temperature", "of": {"carriers": "holes"}, "method": {"name": "Boltzmann equation at a constant relaxation time, on HSE06's bands with spin–orbit coupling, as our own script fitted them to its levels and r²SCAN's", "program": "The DFT code and BoltzTraP2 26.3.1", "known_error": "In our only tests with gaps over 1 eV in r²SCAN, on three oxides and TiCoSb, whose gaps reach 2.2 eV, it fell short of all 14 measured coefficients, typically by a third."}, "notes": ["BoltzTraP2 interpolated the bands from 177 k-points that symmetry leaves distinct, and misses further points near the edges by about 3 meV.", "Each mass is that of one parabolic band with as many holes and the same conductivity or Seebeck coefficient.", "The values without an axis are for grains of all orientations side by side.", "While one sign of carrier conducts, the coefficient depends on how the relaxation time changes with energy, and not on its length. The second set of values has scattering in proportion to the density of states, which in doped crystals missed measurements by more, nearly always falling short, and sometimes had the wrong sign.", "Doping only moves the Fermi level in the static crystal's bands, which is crude at 10²¹ per cm³. Phonon drag and polarons are left out, and whether the crystal can be so doped or so heated isn't calculated.", "The remaining notes are on the crystal's structure and ground state.", "r²SCAN+rVV10 puts Cu's and Ag's filled d levels too high, so such a compound's gap is typically 0.6 to 1.1 eV too narrow, and can close."], "caution": "Some of these results are doubtful; see the notes after them.", "values": {"net_doping_per_cm3": [1e+18, 1e+19, 1e+20, 1e+21], "seebeck_coefficient_microvolt_per_K": {"300 K": [431, 240, 105, 36], "600 K": [555, 360, 188, 70], "900 K": [630, 433, 247, 98]}, "seebeck_coefficient_with_scattering_by_density_of_states_microvolt_per_K": {"300 K": [369, 178, 39, 7], "600 K": [463, 268, 98, 15], "900 K": [529, 332, 150, 27]}, "seebeck_coefficient_by_axis_microvolt_per_K": {"a": {"300 K": [432, 240, 102, 31], "600 K": [551, 356, 184, 60], "900 K": [622, 425, 239, 86]}, "c": {"300 K": [430, 241, 118, 54], "600 K": [572, 377, 208, 99], "900 K": [660, 463, 278, 131]}}, "conductivity_over_relaxation_time_1e18_per_ohm_m_s": {"300 K": [0.05, 0.5, 4.6, 34], "600 K": [0.045, 0.45, 4.3, 32], "900 K": [0.04, 0.4, 3.8, 29]}, "conductivity_over_relaxation_time_by_axis_1e18_per_ohm_m_s": {"a": {"300 K": [0.063, 0.62, 5.7, 39], "600 K": [0.056, 0.56, 5.2, 36], "900 K": [0.048, 0.48, 4.5, 32]}, "c": {"300 K": [0.025, 0.24, 2.3, 23], "600 K": [0.024, 0.24, 2.4, 23], "900 K": [0.023, 0.23, 2.3, 22]}}, "undoped_seebeck_coefficient_microvolt_per_K": {"900 K": 421}, "undoped_seebeck_coefficient_with_scattering_by_density_of_states_microvolt_per_K": {"900 K": 799}, "undoped_seebeck_coefficient_by_axis_microvolt_per_K": {"a": {"900 K": 550}, "c": {"900 K": 50}}, "undoped_conductivity_over_relaxation_time_1e18_per_ohm_m_s": {"900 K": 0.00033}, "undoped_conductivity_over_relaxation_time_by_axis_1e18_per_ohm_m_s": {"a": {"900 K": 0.00036}, "c": {"900 K": 0.00025}}, "undoped_carriers_of_each_sign_per_cm3": {"900 K": 5800000000000000.0}, "fermi_level_below_the_valence_band_top_eV": {"300 K": [-0.06, 0.0, 0.11, 0.34], "600 K": [-0.19, -0.07, 0.08, 0.32], "900 K": [-0.35, -0.17, 0.02, 0.3]}, "conductivity_mass_in_electron_masses": {"300 K": [0.56, 0.57, 0.62, 0.84], "600 K": [0.62, 0.63, 0.66, 0.89], "900 K": [0.71, 0.71, 0.74, 0.98]}, "seebeck_mass_in_electron_masses": {"300 K": [0.62, 0.63, 0.82, 1.2], "600 K": [0.8, 0.82, 0.93, 1.2], "900 K": [0.96, 0.96, 1.0, 1.2]}, "highest_power_factor_over_relaxation_time_1e10_W_per_m_K2_s": {"300 K": 6.0, "600 K": 19, "900 K": 31}, "doping_at_that_power_factor_per_cm3": {"300 K": 3e+20, "600 K": 4e+20, "900 K": 5e+20}, "seebeck_coefficient_at_that_power_factor_microvolt_per_K": {"300 K": 69, "600 K": 114, "900 K": 142}, "with_a_coefficient_of_at_least_100_microvolt_per_K": {"highest_power_factor_over_relaxation_time_1e10_W_per_m_K2_s": {"300 K": 5.2}, "doping_at_that_power_factor_per_cm3": {"300 K": 1e+20}, "seebeck_coefficient_at_that_power_factor_microvolt_per_K": {"300 K": 101}}, "gap_of_these_bands_eV": 1.63}, "structure": {"cell": {"a": 6.309, "c": 5.967}, "sites": [["Ag", "2e", 0.5, 0, 0], ["Cu", "1b", 0.5, 0.5, 0.5], ["Ta", "1d", 0.5, 0.5, 0], ["Te", "4n", 0.2587, 0.2587, 0.2683]], "relaxed_in": "r²SCAN+rVV10", "starting_structure": "a calculated one, made by putting other elements into a structure from the Materials Project or the Crystallography Open Database and relaxing it with the learned potential PET-OMat"}, "ground_state": {"method": "r²SCAN+rVV10", "program": "dft", "energy_above_hull_meV_per_atom": 0, "magnetic_order": "none"}, "notes_on_the_results": {"notes": ["The bands are r²SCAN's, corrected by a fit to HSE06's own levels at 48 k-points. Near the edges the fit misses a point that is left out of it by about 6 meV, on average.", "The bands have a gap of 1.63 eV, against a gap of 1.22 eV in r²SCAN with spin–orbit coupling.", "Within 0.3 eV of their top, the valence bands have maxima at A (one valley) and at A (one valley, 0.10 eV lower). Valleys with a barrier of under 15 meV between them count as one.", "The undoped values hang on the gap, and the coefficient above all on the assumption that electrons and holes have the same relaxation time. At 900 K they hold only for a perfect crystal, since a real one's defects can outnumber so few carriers. At 900 K the coefficient can be tens of μV/K off, since the sums count no state over 18 kT from the Fermi level. At 300 and 600 K the gap is too wide for the sums to give them.", "The highest power factor is sought among the dopings of 10¹⁷ to 10²¹ per cm³ that give the coefficient the carriers' own sign, and leave the Fermi level within 0.5 eV of the gap. At 300 K its coefficient is under 100 μV/K in size, so the carriers' own conduction of heat would leave a poor thermoelectric."]}, "run_times": {"this_property": ["r²SCAN single point, 2 runs (8 atoms): 9 s (36 k-points) and 21 s (180 k-points) on 4 vCPUs (AMD EPYC).", "r²SCAN single point with band energies, 3 runs (8 atoms, 36 k-points): from 17 s (bands at 13 k-points) to 32 s (bands at 56 k-points) on 4 vCPUs (AMD EPYC), summing to 69 s.", "r²SCAN+SOC single point with band energies, 5 runs (8 atoms, 36 k-points): from 10 s (bands at 16 k-points) to 51 s (bands at 59 k-points) on 16 vCPUs (Intel Xeon), summing to 2.8 min.", "r²SCAN+SOC single point with band energies, 2 runs (8 atoms, 36 k-points): 31 s (bands at 6 k-points) and 70 s (bands at 13 k-points) on 4 vCPUs (Intel Xeon).", "Gaussian-process model of a hybrid's correction to the bands, 4 runs: 1 to 3 s each on 4 vCPUs, summing to 9 s.", "HSE06+SOC single point with band energies, 4 runs (8 atoms, 3×3×3 k-mesh, light settings): from 90 s (bands at 9 k-points) to 4.5 min (bands at 12 k-points) on 16 vCPUs, summing to 12 min.", "BoltzTraP2, band interpolation and Boltzmann transport (8 atoms, 16 bands, 177 irreducible k-points): 4 s on 4 vCPUs (Intel Xeon).", "BoltzTraP2, band interpolation and search for valleys (8 atoms, 16 bands, 177 irreducible k-points): 3 s on 4 vCPUs (Intel Xeon).", "Together these used 4.1 vCPU-hours."]}}